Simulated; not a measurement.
{"formula": "CaCF", "space_group": "C2/m", "property": "orbital make-up of the electronic states", "method": {"name": "r²SCAN, with Löwdin's projections of the states", "program": "our DFT code", "known_error": "In our tests on 61 crystals, our DFT code and VASP agreed within 0.05 eV on a centre and 1 point on a share nine times in ten, but another choice of orbitals often changes a share by 10 to 60% of itself, and typically moves a centre by 0.1 eV, or by 0.3 for an early metal's d and 0.7 for a metal's p."}, "notes": ["Our DFT code projects the states on free atoms' orbitals, made orthogonal by Löwdin's method, and our own script averages over energy, so counts and shares are approximate.", "A shell's centre is the mean energy of the middle 80% of its filled states, over all its element's atoms, and its marks are the means around their 10% and 90% points. Its count includes its share of the bonds, so a formally empty shell has one too.", "What a shell has below the lowest energy that is counted, as in the 2s bands of N, O and F, is left out, so its count can be short.", "Energies are from the valence-band top, and states are counted down to −12 eV. A shell may have gaps between its marks, so its centre is a mean and needn't be a level. Weight in a distant band can pull a mark far out, and the centre too.", "The shares of the highest filled and the lowest empty state are means over any states that are degenerate with them. Those within 0.3 eV can differ, since a flatter band nearby can outweigh that state.", "The rest of the states lies in shells that aren't named, such as most elements' outer s, or in no orbital, as between the atoms. Most metals' empty p shells aren't projected on, so their neighbours' counts and shares take in part of that weight.", "The empty d shell of Ca is projected on for the shares, and not for the counts.", "The d shell of Ca is wide enough to take in part of the neighbours' states, so its weight in the filled states can be too high.", "The remaining notes are on the crystal's structure and ground state.", "The gap in r²SCAN is typically 20 to 30% too narrow, by our tests."], "structure": {"cell": {"a": 5.716, "b": 5.266, "c": 5.98, "beta": 104.76}, "sites": [["Ca", "4i", 0.1986, 0, 0.2759], ["C", "4g", 0, 0.3811, 0], ["F", "4h", 0, 0.2447, 0.5]], "relaxed_in": "r²SCAN", "starting_structure": "a calculated one from the Alexandria database"}, "values": {"filled_shells": {"C 2p": {"electrons_per_atom": 3.1, "centre_eV": -1.35, "lower_mark_eV": -3.6, "upper_mark_eV": -0.3}, "F 2p": {"electrons_per_atom": 5.8, "centre_eV": -4.38, "lower_mark_eV": -5.1, "upper_mark_eV": -3.5}}, "shares_within_0.3_eV_of_the_valence_band_top_percent": {"C 2p": 74, "Ca 3d": 11, "F 2p": 1, "the rest": 14}, "shares_within_0.3_eV_of_the_conduction_band_bottom_percent": {"C 2p": 56, "Ca 3d": 39, "F 2p": 1, "the rest": 4}, "shares_of_the_highest_filled_state_percent": {"C 2p": 78, "Ca 3d": 8, "F 2p": 1, "the rest": 13}, "shares_of_the_lowest_empty_state_percent": {"C 2p": 55, "Ca 3d": 41, "the rest": 4}}, "ground_state": {"method": "r²SCAN", "program": "our DFT code", "energy_above_hull_meV_per_atom": 72, "magnetic_order": "none"}, "run_times": {"this_property": ["Our DFT code, r²SCAN single point with density of states, 2 runs (6 atoms, 245 k-points, 2,250-point k-mesh for the density of states): 6 to 14 s each on 16 vCPUs.", "Of these, the runs added for the analysis of the shells (methods run: r²SCAN) used 96 vCPU-seconds.", "Of these, the runs added for the analysis of the band edges (methods run: r²SCAN) used 3.7 vCPU-minutes.", "A calculation may also rest on runs that weren't added for it."]}}